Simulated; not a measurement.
{"formula": "HfCuGeAs", "space_group": "P4/nmm", "property": "electric field gradients and quadrupole couplings", "method": {"name": "r²SCAN", "program": "dft", "known_error": "In our tests on 74 crystals, 83 quadrupole couplings of various elements lay typically 10% from the measured ones, and within 25% four times in five, though small ones can be far off."}, "notes": ["The gradients are for atoms at rest. Vzz is the tensor's principal value of largest size. A coupling is the size of eQVzz/h, for the isotope's tabulated quadrupole moment Q (Stone, IAEA, INDC(NDS)-0833, 2021).", "Spin–orbit coupling is left out, which can move the gradients at and beside Hf. In our tests it moved some heavy elements' by next to nothing, and Bi's in Bi₂Se₃ by over half."], "caution": "Some of these results are doubtful; see the notes after them.", "structure": {"origin_choice": 2, "cell": {"a": 3.688, "c": 9.619}, "sites": [["Hf", "2c", 0.25, 0.25, 0.2756], ["Cu", "2a", 0.75, 0.25, 0], ["Ge", "2b", 0.75, 0.25, 0.5], ["As", "2c", 0.25, 0.25, 0.8229]], "relaxed_in": "r²SCAN", "starting_structure": "a calculated one from the Materials Project"}, "values": {"sites": {"Hf": {"Vzz_1e21_V_per_m2": 2.75, "asymmetry": 0.0, "isotope": "177Hf", "quadrupole_coupling_size_MHz": 224, "highest_NQR_line_MHz": 48.1}, "Cu": {"Vzz_1e21_V_per_m2": 1.42, "asymmetry": 0.0, "Vzz_axis": "along c", "isotope": "63Cu", "quadrupole_coupling_size_MHz": 7.57, "highest_NQR_line_MHz": 3.78}, "Ge": {"Vzz_1e21_V_per_m2": -14.5, "asymmetry": 0.0, "isotope": "73Ge", "quadrupole_coupling_size_MHz": 68.5, "highest_NQR_line_MHz": 11.4}, "As": {"Vzz_1e21_V_per_m2": 9.4, "asymmetry": 0.0, "isotope": "75As", "quadrupole_coupling_size_MHz": 70.7, "highest_NQR_line_MHz": 35.3}}}, "ground_state": {"method": "r²SCAN", "program": "dft", "energy_above_hull_meV_per_atom": 19, "magnetic_order": "none"}, "notes_on_the_results": {"notes": ["By Löwdin's projections, Cu's d orbitals hold 9.76 electrons, and dxy + dx²−y² − (dxz + dyz)/2 − dz² is +0.02, with z along the axis of Vzz. These counts move charge from anions to cations, so they compare only between sites with like neighbours, and to about 0.03 electron. A positive imbalance makes Vzz more positive, but uneven p orbitals, which aren't counted, often outweigh it.", "At Hf, Ge and As, a coarser mesh of k-points may change the gradient by up to a quarter, or by 0.04 × 10²¹ V/m² where it is small."]}, "run_times": {"this_property": ["r²SCAN single point with electric field gradients (8 atoms, 2,904 k-points): 19 s on 16 vCPUs (AMD EPYC).", "r²SCAN single point with electric field gradients (8 atoms, 1,440 k-points): 35 s on 4 vCPUs (AMD EPYC).", "r²SCAN single point (8 atoms, 726 k-points): 33 s on 4 vCPUs (AMD EPYC).", "Together these used 9.6 vCPU-minutes."]}}